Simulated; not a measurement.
{"formula": "HfVI6", "space_group": "P-31m", "property": "refractive index and optical absorption", "method": {"name": "r²SCAN+U+rVV10 by independent particles, moved to HSE06's gap, without excitons, local fields, phonons or spin–orbit coupling", "program": "dft", "known_error": "We have no test on magnets, and in our tests on 54 other crystals with direct gaps over 1.2 eV, it missed the refractive index measured below the gap by 3% on average."}, "notes": ["In a magnet one shift for all transitions is crude, and those within an ion's own shell, which colour many such crystals, are missing. Local fields would lower the index and the absorption most for light polarised perpendicular to its chains. If p, d or f levels of I form a band edge, spin–orbit coupling mixes them, which can brighten a weak or forbidden transition, though not one that parity forbids.", "Spin–orbit coupling, which is left out, narrows the band gap by an estimated 0.08 eV, and may move the onsets by as much.", "The onsets share the error of HSE06's gap. In our tests on 44 magnetic insulators of 3d metals, HSE06 missed the measured gap, mostly an edge of absorption, by 0.7 eV on average, and was usually too wide.", "The remaining notes are on the crystal's structure and ground state.", "In our tests on five chlorides and bromides, the gap in r²SCAN with a U was up to 1.5 eV too narrow.", "r²SCAN+U+rVV10 can choose the wrong magnetic order, or give one to a crystal that really has none."], "structure": {"cell": {"a": 7.179, "c": 6.748}, "sites": [["Hf", "1a", 0, 0, 0], ["V", "1b", 0, 0, 0.5], ["I", "6k", 0.3186, 0, 0.2497]], "relaxed_in": "r²SCAN+U+rVV10 (U = 1 eV on V)", "starting_structure": "a calculated one, made by putting other elements into a structure from the Materials Project or the Crystallography Open Database and relaxing it with the learned potential PET-OMat"}, "values": {"refractive_index_at_long_wavelengths": 2.29, "electronic_permittivity": 5.22, "refractive_index_at_589_nm": 2.5, "refractive_index_at_589_nm_by_polarisation": {"across c": 2.36, "along c": 2.77}, "birefringence_at_long_wavelengths": 0.2, "birefringence_at_589_nm": 0.41, "abbe_number": null, "onset_of_direct_absorption_at_1_per_μm_eV": 2.55, "onset_above_band_gap_eV": 0.03, "onset_of_direct_absorption_at_10_per_μm_eV": 2.58, "direct_absorption_at_589_nm_per_μm": 0, "efficiency_of_an_ideal_solar_cell_0.5_μm_thick_by_direct_absorption_percent": 11.4}, "ground_state": {"method": "r²SCAN+U+rVV10", "program": "dft", "energy_above_hull_meV_per_atom": 1, "magnetic_order": "antiferromagnetic"}, "notes_on_the_results": {"notes": ["Every transition is moved up by 0.57 eV, which makes the least direct gap 2.55 eV, as in HSE06. The band gap in HSE06 is 2.52 eV, and without phonons nothing is absorbed between the two.", "The transition across r²SCAN+U+rVV10's least direct gap is weak: its Kane energy 2|p|²/m is 0.09 eV, as a mean over polarisations (0.14 across c and 0.00 along c). That is summed over the 2 transitions within about 0.03 eV of the lowest. The first transition at that point whose mean Kane energy is 1 eV or more lies 0.97 eV higher. But absorption is strong just above that gap, so the transition across the least direct gap doesn't describe the edge.", "The polarisations' onsets lie close together: their spread, from where one reaches 1 per μm to where all do, is 0.02 eV.", "Up to 10 eV, the mean ε₂, smoothed by 0.1 eV, has 5 peaks, of which the lowest in energy and the most prominent are 2.6 at 2.7 eV, 4.7 at 3.9 eV, 4.9 at 4.6 eV and 4.8 at 6.0 eV.", "The mean index rises by 0.6982 from 656 to 486 nm, for an Abbe number of 2.2, which doesn't count, since the crystal absorbs at or near those wavelengths.", "Sunlight (AM1.5G) offers 5.9 mA/cm² above the band gap of 2.52 eV, of which a film 500 nm thick on a mirror, with no reflection at its front, absorbs 5.6. With only the radiative loss of a perfect absorber with that gap, a film's efficiency would be 11.4%."]}, "run_times": {"this_property": ["HSE06 single point with band energies (16 atoms, 18 k-points, bands at 3 k-points, spin-polarised): 97 s on 32 vCPUs (Intel Xeon).", "r²SCAN+U+rVV10 single point with independent-particle optics (16 atoms, 75 k-points, 263 bands, k·p interpolation between the k-points, spin-polarised): 1.9 min on 16 vCPUs (Intel Xeon).", "r²SCAN+U+rVV10 single point with independent-particle optics (16 atoms, 75 k-points, 1 k-point for the optics, 54 empty bands, spin-polarised): 64 s on 16 vCPUs (Intel Xeon).", "Together these used 1.7 vCPU-hours."]}}